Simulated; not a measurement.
{"formula": "Mg3BN3", "space_group": "P6_3/m", "property": "infrared spectrum", "method": {"name": "r²SCAN, from the harmonic vibrations at Γ and the Born charges", "program": "dft", "known_error": "In our tests of r²SCAN on 200 measured infrared and Raman lines of 41 crystals, half of the frequencies were within 1.6% and nine in ten within 7%, soft ones worst, but no intensity was compared with a measurement."}, "notes": ["By symmetry, the optical modes are 4Ag + 2E1g + 5E2g, seen in Raman spectra alone; 2Au + 4E1u, seen in infrared spectra alone; and 3Bg + 4Bu + 2E2u, seen in neither.", "Only a few kinds of bond are examined in naming a mode's motion, so it may also stretch others.", "The lines are at their harmonic, transverse frequencies. Stability away from Γ wasn't calculated. Intensities are areas, averaged over directions and for a mole of the formula as it's written. A relative one has the largest as 100, and is null where symmetry forbids the line. Brackets give the direction of the field that is absorbed. Only the main shares of the kinetic energy are given.", "The remaining notes are on the crystal's structure and ground state.", "The gap in r²SCAN is typically 20 to 30% too narrow, by our tests."], "structure": {"cell": {"a": 6.036, "c": 4.474}, "sites": [["Mg", "6h", 0.3537, 0.0777, 0.25], ["B", "2c", "1/3", "2/3", 0.25], ["N", "6h", 0.0981, 0.6915, 0.25]], "relaxed_in": "r²SCAN", "starting_structure": "a calculated one from the Alexandria database"}, "values": {"infrared_active_lines": 6, "strongest_line_cm-1": 1002, "its_intensity_km_per_mol": 2806, "total_intensity_km_per_mol": 6594, "highest_polar_longitudinal_frequency_cm-1": 1115, "lines": [{"frequency_cm-1": 234, "symmetry": "E1g", "relative_intensity": null, "raman_active": true, "kinetic_energy": "Mg 99%"}, {"frequency_cm-1": 249, "symmetry": "E2g", "relative_intensity": null, "raman_active": true, "kinetic_energy": "Mg 84%"}, {"frequency_cm-1": 278, "symmetry": "Au (∥ c)", "relative_intensity": 47, "raman_active": false, "kinetic_energy": "N 46%, Mg 42%", "motion": "shifts BN₃ groups"}, {"frequency_cm-1": 280, "symmetry": "Bu", "relative_intensity": null, "raman_active": false, "kinetic_energy": "Mg 95%"}, {"frequency_cm-1": 285, "symmetry": "E2u", "relative_intensity": null, "raman_active": false, "kinetic_energy": "Mg 99%"}, {"frequency_cm-1": 304, "symmetry": "E2g", "relative_intensity": null, "raman_active": true, "kinetic_energy": "Mg 63%, N 25%"}, {"frequency_cm-1": 315, "symmetry": "Ag", "relative_intensity": null, "raman_active": true, "kinetic_energy": "Mg 94%"}, {"frequency_cm-1": 336, "symmetry": "E1u (⊥ c)", "relative_intensity": 7, "raman_active": false, "kinetic_energy": "Mg 88%"}, {"frequency_cm-1": 340, "symmetry": "Bg", "relative_intensity": null, "raman_active": false, "kinetic_energy": "Mg 99%"}, {"frequency_cm-1": 389, "symmetry": "Ag", "relative_intensity": null, "raman_active": true, "kinetic_energy": "Mg 90%"}, {"frequency_cm-1": 391, "symmetry": "E2u", "relative_intensity": null, "raman_active": false, "kinetic_energy": "N 99%", "motion": "turns BN₃ groups"}, {"frequency_cm-1": 398, "symmetry": "Bu", "relative_intensity": null, "raman_active": false, "kinetic_energy": "Mg 74%, N 26%"}, {"frequency_cm-1": 439, "symmetry": "E1g", "relative_intensity": null, "raman_active": true, "kinetic_energy": "N 99%", "motion": "turns BN₃ groups"}, {"frequency_cm-1": 461, "symmetry": "Bg", "relative_intensity": null, "raman_active": false, "kinetic_energy": "N 73%, B 27%", "motion": "shifts BN₃ groups"}, {"frequency_cm-1": 484, "symmetry": "E1u (⊥ c)", "relative_intensity": 65, "raman_active": false, "kinetic_energy": "Mg 52%, N 39%", "motion": "stretches Mg–N"}, {"frequency_cm-1": 496, "symmetry": "E2g", "relative_intensity": null, "raman_active": true, "kinetic_energy": "Mg 48%, N 42%", "motion": "stretches Mg–N"}, {"frequency_cm-1": 524, "symmetry": "Bu", "relative_intensity": null, "raman_active": false, "kinetic_energy": "N 69%, Mg 31%", "motion": "turns BN₃ groups"}, {"frequency_cm-1": 561, "symmetry": "Ag", "relative_intensity": null, "raman_active": true, "kinetic_energy": "N 85%", "motion": "turns BN₃ groups"}, {"frequency_cm-1": 689, "symmetry": "E1u (⊥ c)", "relative_intensity": 13, "raman_active": false, "kinetic_energy": "N 92%", "motion": "bends BN₃ groups"}, {"frequency_cm-1": 692, "symmetry": "E2g", "relative_intensity": null, "raman_active": true, "kinetic_energy": "N 95%", "motion": "bends BN₃ groups"}, {"frequency_cm-1": 712, "symmetry": "Au (∥ c)", "relative_intensity": 3, "raman_active": false, "kinetic_energy": "B 80%, N 20%", "motion": "bends BN₃ groups"}, {"frequency_cm-1": 723, "symmetry": "Bg", "relative_intensity": null, "raman_active": false, "kinetic_energy": "B 72%, N 27%", "motion": "bends BN₃ groups"}, {"frequency_cm-1": 846, "symmetry": "Ag", "relative_intensity": null, "raman_active": true, "kinetic_energy": "N 99%", "motion": "stretches B–N symmetrically"}, {"frequency_cm-1": 852, "symmetry": "Bu", "relative_intensity": null, "raman_active": false, "kinetic_energy": "N 100%", "motion": "stretches B–N symmetrically"}, {"frequency_cm-1": 995, "symmetry": "E2g", "relative_intensity": null, "raman_active": true, "kinetic_energy": "B 72%, N 27%", "motion": "stretches B–N antisymmetrically"}, {"frequency_cm-1": 1002, "symmetry": "E1u (⊥ c)", "relative_intensity": 100, "raman_active": false, "kinetic_energy": "B 71%, N 28%", "motion": "stretches B–N antisymmetrically"}]}, "ground_state": {"method": "r²SCAN", "program": "dft", "energy_above_hull_meV_per_atom": 40, "magnetic_order": "none"}, "notes_on_the_results": {"notes": ["The Born charges, as means over directions and each element's atoms, are 1.95 for Mg, 1.52 for B and −2.45 for N. A line's dipole needn't follow from the mean Born charges, since their principal values run from 1.35 to 2.34 for Mg, from −0.49 to 2.52 for B and from −3.30 to −1.99 for N.", "The remaining notes are on the crystal's structure and ground state.", "Another structure of this formula, a measured one (COD 1511235) in space group P6_3/mmc, lies 24 meV per atom below the crystal."]}, "run_times": {"this_property": ["r²SCAN DFPT Γ-point phonons, permittivity and Born charges with their ground state (14 atoms, 80 k-points, further k-points of its own for the field's response): 15 s on 16 vCPUs (Intel Xeon)."]}}